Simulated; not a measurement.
{"formula": "Sr5Ge2Si", "space_group": "I4/mcm", "property": "orbital make-up of the electronic states", "method": {"name": "r²SCAN, with Löwdin's projections of the states", "program": "our DFT code", "known_error": "In our tests on 61 crystals, our DFT code and VASP agreed within 0.05 eV on a centre and 1 point on a share nine times in ten, but another choice of orbitals often changes a share by 10 to 60% of itself, and typically moves a centre by 0.1 eV, or by 0.3 for an early metal's d and 0.7 for a metal's p."}, "notes": ["Our DFT code projects the states on free atoms' orbitals, made orthogonal by Löwdin's method, and our own script averages over energy, so counts and shares are approximate.", "A shell's centre is the mean energy of the middle 80% of its filled states, over all its element's atoms, and its marks are the means around their 10% and 90% points. Its count includes its share of the bonds, so a formally empty shell has one too.", "Energies are from the Fermi level, and states are counted down to −17 eV. A shell may have gaps between its marks, so its centre is a mean and needn't be a level. Weight in a distant band can pull a mark far out, and the centre too.", "Densities of states are of both spins, and are converged to about 5%, except beside narrow peaks and in dips. Those at the Fermi level are averaged over about 0.1 eV, so beside a steep edge they take in its tail.", "The rest of the states lies in shells that aren't named, such as most elements' outer s, or in no orbital, as between the atoms. Most metals' empty p shells aren't projected on, so their neighbours' counts and shares take in part of that weight.", "The empty d shell of Sr is projected on for the shares, and not for the counts.", "The d shell of Sr is wide enough to take in part of the neighbours' states, so its weight at the Fermi level can be too high."], "values": {"filled_shells": {"Ge 4s": {"electrons_per_atom": 1.6, "centre_eV": -7.61, "lower_mark_eV": -8.9, "upper_mark_eV": -5.5}, "Ge 4p": {"electrons_per_atom": 4.0, "centre_eV": -1.34, "lower_mark_eV": -3.1, "upper_mark_eV": -0.3}, "Si 3p": {"electrons_per_atom": 4.2, "centre_eV": -1.03, "lower_mark_eV": -2.0, "upper_mark_eV": -0.5}}, "states_at_the_fermi_level_per_eV_per_atom": 0.27, "mean_states_per_eV_per_atom_in_ranges_from_the_fermi_level": {"−1.5 to 0 eV": 0.87, "−0.3 to 0 eV": 0.69, "0 to 0.3 eV": 0.19, "0 to 1.5 eV": 0.39}, "shares_at_the_fermi_level_percent": {"Sr 4d": 47, "Ge 4p": 36, "Si 3p": 3, "Ge 4s": 1, "the rest": 14}, "states_at_the_fermi_level_per_eV_per_atom_of_its_element": {"Sr 4d": 0.2, "Ge 4s": 0.007, "Ge 4p": 0.38, "Si 3p": 0.073}}, "structure": {"cell": {"a": 8.15, "c": 15.762}, "sites": [["Sr", "4c", 0, 0, 0], ["Sr", "16l", 0.1799, 0.6799, 0.1398], ["Ge", "8h", 0.3872, 0.8872, 0], ["Si", "4a", 0, 0, 0.25]], "relaxed_in": "r²SCAN", "starting_structure": "a calculated one from the Alexandria database"}, "ground_state": {"method": "r²SCAN", "program": "our DFT code", "energy_above_hull_meV_per_atom": 35, "magnetic_order": "none"}, "notes_on_the_results": {"notes": ["Within 1.5 eV of the Fermi level the density of states, per eV and atom and averaged over about 0.1 eV, is highest (1.30) at −0.85 eV. It stays above half of that from −1.43 to −0.68 eV. Within 1.5 eV of the Fermi level it is lowest (0.16) at +0.95 eV."]}, "run_times": {"this_property": ["Our DFT code, r²SCAN single point with density of states, 2 runs (16 atoms, 5×5×5 k-mesh, 9×9×9 k-mesh for the density of states): 35 to 38 s each on 16 vCPUs (AMD EPYC).", "Of these, the runs added for the analysis of the shells (methods run: r²SCAN) used 9.3 vCPU-minutes.", "Of these, the runs added for the analysis of the Fermi level (methods run: r²SCAN) used 10 vCPU-minutes.", "A calculation may also rest on runs that weren't added for it."]}}